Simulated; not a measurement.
{"formula": "ScPd2ZnGa2", "space_group": "P-3m1", "property": "relaxed structure and formation energy", "method": {"name": "r²SCAN", "program": "dft", "known_error": "On alloys and other crystals with few anions or none in our tests, it missed measured formation enthalpies by 0.05 eV per atom and volumes by 1.5% on average. Its competing phases and elements may have used any of our builds. Put on one zero, their energies agreed within 0.13 meV per atom in nine of ten, but about one magnetic run in fifty ended in another state."}, "notes": ["A learned potential took the relaxation's first steps, and DFT finished it. No distortion of lower symmetry was looked for, except any that an order of spins or orbitals brings, so the crystal may be unstable against one.", "The hull is built from a list of measured and predicted phases of these elements, in the same method. Most of those were relaxed by a learned potential and then loosely by DFT, which in a few left the potential's cell as it was.", "In our tests the cohesive energies of 22 transition metals missed by 0.4 eV per atom on average, and a compound carries its elements' errors in proportion.", "The states at the Fermi level are averaged over about 0.1 eV.", "Our list of phases has no other structure of this formula, so none was compared."], "structure": {"cell": {"a": 4.329, "c": 5.924}, "sites": [["Sc", "1a", 0, 0, 0], ["Pd", "2d", "1/3", "2/3", 0.2934], ["Zn", "1b", 0, 0, 0.5], ["Ga", "2d", "1/3", "2/3", 0.7464]], "relaxed_in": "r²SCAN", "before_relaxation": {"source": "a calculated one from the Alexandria database", "space_group": "P-3m1", "cell": {"a": 4.387, "c": 5.891}, "sites": [["Sc", "1a", 0, 0, 0], ["Pd", "2d", "1/3", "2/3", 0.2811], ["Zn", "1b", 0, 0, 0.5], ["Ga", "2d", "1/3", "2/3", 0.7506]]}}, "values": {"formation_energy_eV_per_atom": -0.64, "energy_above_hull_meV_per_atom": 87, "cohesive_energy_eV_per_atom": 3.87, "band_gap_eV": 0.0, "states_at_fermi_level_per_eV_per_atom": 0.45, "unenhanced_sommerfeld_coefficient_mJ_per_K2_per_mol_of_atoms": 1.07, "density_g_per_cm3": 7.99, "volume_Å3_per_atom": 16.03, "magnetic_order": "none", "dimensions_of_bonding": 3, "is_polar": false, "nearest_neighbours_Å": {"Pd–Ga": 2.51, "Pd–Zn": 2.78, "Sc–Ga": 2.92}, "neighbours": {"Sc": "6 Ga at 2.92 Å, 2 Zn at 2.96 Å and 6 Pd at 3.04 Å", "Pd": "5 Ga (3 at 2.51, 1 at 2.68 and 1 at 3.24 Å), 3 Zn at 2.78 Å and 3 Sc at 3.04 Å", "Zn": "6 Pd at 2.78 Å, 6 Ga at 2.89 Å and 2 Sc at 2.96 Å", "Ga": "5 Pd (3 at 2.51, 1 at 2.68 and 1 at 3.24 Å), 3 Zn at 2.89 Å and 3 Sc at 2.92 Å"}, "shortest_distances_of_other_pairs_Å": {"Pd–Pd": 3.5, "Ga–Ga": 3.84}, "lowest_mixture_of_other_formulas": [{"formula": "ScPdGa2", "space_group": "Cmcm", "share_of_atoms": 0.667, "formation_energy_eV_per_atom": -0.793, "structure_is_by_analogy": true}, {"formula": "PdZn", "space_group": "P4/mmm", "share_of_atoms": 0.333, "formation_energy_eV_per_atom": -0.596, "structure_is_from": "the Materials Project"}], "energy_above_that_mixture_meV_per_atom": 87}, "notes_on_the_results": {"notes": ["The formation energy is relative to hcp Sc (ferromagnetic in r²SCAN, unlike the real metal; the moments lower that metal by about 40 meV per Sc atom), fcc Pd (ferromagnetic in r²SCAN, unlike the real metal; the moments lower that metal by about 10 meV per Pd atom), hcp Zn and α-Ga.", "No lower state came from starting with parallel or opposed spins."]}, "run_times": {"relaxation_and_ground_state": ["The learned potential PET-MAD, first guess at the structure, which DFT may not use (6 atoms): 12 s on 4 vCPUs (AMD EPYC).", "r²SCAN single point, 7 runs: from 9 s (6 atoms, 384 k-points, light settings) to 17 s (12 atoms, 192 k-points, spin-polarised, light settings) on 4 vCPUs (AMD EPYC), summing to 89 s.", "r²SCAN single point, 2 runs (12 atoms, 192 k-points, spin-polarised, light settings): 11 s each on 16 vCPUs (AMD EPYC).", "r²SCAN relaxation (6 atoms, 525 k-points, 7 steps): 25 s on 4 vCPUs (AMD EPYC).", "r²SCAN single point with band energies (6 atoms, 486 k-points, bands at 231 k-points): 15 s on 4 vCPUs (AMD EPYC).", "Together these used 15 vCPU-minutes."]}}